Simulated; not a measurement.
{"formula": "LiGa(NH2)4", "space_group": "P2_1", "property": "Seebeck coefficient against doping and temperature", "of": {"carriers": "electrons"}, "method": {"name": "Boltzmann equation at a constant relaxation time, on r²SCAN's bands with spin–orbit coupling and without rVV10", "program": "The DFT code and BoltzTraP2 26.3.1", "known_error": "In our only tests with gaps over 1 eV in r²SCAN, on three oxides and TiCoSb, whose gaps reach 2.2 eV, it fell short of all 14 measured coefficients, typically by a third."}, "notes": ["BoltzTraP2 interpolated the bands from 151 k-points that symmetry leaves distinct, and misses further points near the edges by about 1 meV.", "Each mass is that of one parabolic band with as many electrons and the same conductivity or Seebeck coefficient.", "The values without an axis are for grains of all orientations side by side. In so low a symmetry the axes are the conductivity's principal ones, which are found anew at each doping and temperature.", "While one sign of carrier conducts, the coefficient depends on how the relaxation time changes with energy, and not on its length. The second set of values has scattering in proportion to the density of states, which in doped crystals missed measurements by more, nearly always falling short, and sometimes had the wrong sign.", "The highest power factor is sought among the dopings of 10¹⁷ to 10²¹ per cm³ that give the coefficient the carriers' own sign, and leave the Fermi level within 0.5 eV of the gap.", "Doping only moves the Fermi level in the static crystal's bands, which is crude at 10²¹ per cm³. Phonon drag and polarons are left out, and whether the crystal can be so doped or so heated isn't calculated.", "The remaining notes are on the crystal's structure and ground state.", "The gap in r²SCAN+rVV10 is typically 20 to 30% too narrow, by our tests."], "caution": "Some of these results are doubtful; see the notes after them.", "structure": {"cell": {"a": 5.834, "b": 7.285, "c": 5.741, "beta": 103.85}, "sites": [["Li", "2a", 0.1173, 0, 0.3934], ["Ga", "2a", 0.3777, 0.2773, 0.65], ["N", "2a", 0.2382, 0.4879, 0.7594], ["N", "2a", 0.2409, 0.0613, 0.7626], ["N", "2a", 0.2459, 0.2539, 0.3113], ["N", "2a", 0.2841, 0.7793, 0.2825], ["H", "2a", 0.158, 0.0986, 0.8925], ["H", "2a", 0.113, 0.3463, 0.2558], ["H", "2a", 0.2484, 0.4864, 0.9386], ["H", "2a", 0.2206, 0.6612, 0.3386], ["H", "2a", 0.2147, 0.7814, 0.1019], ["H", "2a", 0.3191, 0.6066, 0.7314], ["H", "2a", 0.3726, -0.0228, 0.8502], ["H", "2a", 0.359, 0.2694, 0.2037]], "relaxed_in": "r²SCAN+rVV10", "starting_structure": "a calculated one from the Materials Project"}, "values": {"net_doping_per_cm3": [1e+18, 1e+19, 1e+20, 1e+21], "seebeck_coefficient_microvolt_per_K": {"300 K": [-394, -204, -64, null], "600 K": [-484, -289, -118, null], "900 K": [-538, -342, -159, null]}, "seebeck_coefficient_with_scattering_by_density_of_states_microvolt_per_K": {"300 K": [-345, -162, -41, null], "600 K": [-435, -242, -81, null], "900 K": [-487, -292, -116, null]}, "seebeck_coefficient_by_axis_microvolt_per_K": {"best conducting": {"300 K": [-394, -204, -64, null], "600 K": [-484, -289, -118, null], "900 K": [-538, -342, -159, null]}, "second": {"300 K": [-394, -204, -64, null], "600 K": [-484, -289, -117, null], "900 K": [-538, -341, -158, null]}, "third": {"300 K": [-394, -205, -64, null], "600 K": [-485, -290, -118, null], "900 K": [-539, -342, -160, null]}}, "conductivity_over_relaxation_time_1e18_per_ohm_m_s": {"300 K": [0.06, 0.6, 5.7, null], "600 K": [0.058, 0.58, 5.6, null], "900 K": [0.056, 0.56, 5.5, null]}, "conductivity_over_relaxation_time_by_axis_1e18_per_ohm_m_s": {"best conducting": {"300 K": [0.063, 0.62, 5.9, null], "600 K": [0.061, 0.6, 5.8, null], "900 K": [0.059, 0.59, 5.7, null]}, "second": {"300 K": [0.062, 0.62, 5.9, null], "600 K": [0.06, 0.6, 5.8, null], "900 K": [0.059, 0.58, 5.6, null]}, "third": {"300 K": [0.055, 0.55, 5.2, null], "600 K": [0.053, 0.53, 5.1, null], "900 K": [0.052, 0.52, 5.0, null]}}, "fermi_level_above_the_conduction_band_bottom_eV": {"300 K": [-0.05, 0.02, 0.16, null], "600 K": [-0.16, -0.04, 0.15, null], "900 K": [-0.29, -0.11, 0.12, null]}, "conductivity_mass_in_electron_masses": {"300 K": [0.47, 0.47, 0.5, null], "600 K": [0.48, 0.49, 0.5, null], "900 K": [0.5, 0.5, 0.52, null]}, "seebeck_mass_in_electron_masses": {"300 K": [0.46, 0.46, 0.47, null], "600 K": [0.47, 0.47, 0.47, null], "900 K": [0.47, 0.47, 0.48, null]}, "highest_power_factor_over_relaxation_time_1e10_W_per_m_K2_s": {"300 K": 2.8, "600 K": 7.8, "900 K": 14}, "doping_at_that_power_factor_per_cm3": {"300 K": 3e+19, "600 K": 8e+19, "900 K": 1e+20}, "seebeck_coefficient_at_that_power_factor_microvolt_per_K": {"300 K": -130, "600 K": -135, "900 K": -136}, "gap_of_these_bands_eV": 3.59}, "ground_state": {"method": "r²SCAN+rVV10", "program": "dft", "energy_above_hull_meV_per_atom": 6, "magnetic_order": "none"}, "notes_on_the_results": {"notes": ["The bands have a gap of 3.59 eV, against a gap of 3.59 eV without spin–orbit coupling.", "Within 0.3 eV of their bottom, the conduction bands have minima at Γ (one valley).", "A null Seebeck coefficient at one doping is where the Fermi level would lie over 0.5 eV beyond the gap, which wasn't calculated.", "The remaining notes are on the crystal's structure and ground state.", "The crystal lies 6 meV per atom above another structure of this formula, one from the Materials Project in space group P2_1/c."]}, "run_times": {"this_property": ["r²SCAN single point (28 atoms, 40 k-points): 11 s on 4 vCPUs (AMD EPYC).", "r²SCAN single point (28 atoms, 160 k-points): 8 s on 16 vCPUs (AMD EPYC).", "r²SCAN single point with band energies (28 atoms, 40 k-points, bands at 108 k-points): 12 s on 16 vCPUs (AMD EPYC).", "r²SCAN single point with band energies (28 atoms, 40 k-points, bands at 5 k-points): 11 s on 4 vCPUs (AMD EPYC).", "r²SCAN+SOC single point with band energies, 3 runs (28 atoms, 40 k-points): from 34 s (bands at 55 k-points) to 37 s (bands at 80 k-points) on 16 vCPUs (Intel Xeon), summing to 1.8 min.", "BoltzTraP2, band interpolation and Boltzmann transport (28 atoms, 14 bands, 151 irreducible k-points): 8 s on 4 vCPUs (AMD EPYC).", "BoltzTraP2, band interpolation and search for valleys (28 atoms, 14 bands, 151 irreducible k-points): 4 s on 4 vCPUs (AMD EPYC).", "Together these used 36 vCPU-minutes."]}}